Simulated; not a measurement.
{"formula": "Hf3PdZn2", "space_group": "P4mm", "property": "orbital make-up of the electronic states", "method": {"name": "r²SCAN, with Löwdin's projections of the states", "program": "our DFT code", "known_error": "In our tests on 61 crystals, our DFT code and VASP agreed within 0.05 eV on a centre and 1 point on a share nine times in ten, but another choice of orbitals often changes a share by 10 to 60% of itself, and typically moves a centre by 0.1 eV, or by 0.3 for an early metal's d and 0.7 for a metal's p."}, "notes": ["Our DFT code projects the states on free atoms' orbitals, made orthogonal by Löwdin's method, and our own script averages over energy, so counts and shares are approximate.", "A shell's centre is the mean energy of the middle 80% of its filled states, over all its element's atoms, and its marks are the means around their 10% and 90% points. Its count includes its share of the bonds, so a formally empty shell has one too.", "In our tests against measurement (in arXiv:1505.05245 and arXiv:2007.11150), r²SCAN put the d states of Zn and Cd 1.6 to 3.2 eV too high.", "Energies are from the Fermi level, and states are counted down to −12 eV, or −17 for Hf 5d and Zn 3d. A shell may have gaps between its marks, so its centre is a mean and needn't be a level. Weight in a distant band can pull a mark far out, and the centre too.", "Densities of states are of both spins, and are converged to about 5%, except beside narrow peaks and in dips. Those at the Fermi level are averaged over about 0.1 eV, so beside a steep edge they take in its tail.", "The rest of the states lies in shells that aren't named, such as most elements' outer s, or in no orbital, as between the atoms. Most metals' empty p shells aren't projected on, so their neighbours' counts and shares take in part of that weight.", "These states are calculated without spin–orbit coupling, which would split Hf 5d."], "values": {"filled_shells": {"Hf 5d": {"electrons_per_atom": 3.2, "centre_eV": -1.97, "lower_mark_eV": -5.1, "upper_mark_eV": -0.4}, "Pd 4d": {"electrons_per_atom": 9.3, "centre_eV": -3.84, "lower_mark_eV": -5.1, "upper_mark_eV": -2.5}, "Zn 3d": {"electrons_per_atom": 9.9, "centre_eV": -7.47, "lower_mark_eV": -7.8, "upper_mark_eV": -7.2}}, "states_at_the_fermi_level_per_eV_per_atom": 0.51, "mean_states_per_eV_per_atom_in_ranges_from_the_fermi_level": {"−1.5 to 0 eV": 0.71, "−0.3 to 0 eV": 0.62, "0 to 0.3 eV": 0.35, "0 to 1.5 eV": 0.6}, "shares_at_the_fermi_level_percent": {"Hf 5d": 74, "Pd 4d": 5, "Zn 3d": 1, "the rest": 19}, "states_at_the_fermi_level_per_eV_per_atom_of_its_element": {"Hf 5d": 0.77, "Pd 4d": 0.16, "Zn 3d": 0.015}}, "structure": {"cell": {"a": 3.332, "c": 9.736}, "sites": [["Hf", "1a", 0, 0, 0], ["Hf", "1a", 0, 0, 0.3378], ["Hf", "1b", 0.5, 0.5, 0.5384], ["Pd", "1b", 0.5, 0.5, 0.8452], ["Zn", "1a", 0, 0, 0.7055], ["Zn", "1b", 0.5, 0.5, 0.1658]], "relaxed_in": "r²SCAN", "starting_structure": "a calculated one from the Open Quantum Materials Database"}, "ground_state": {"method": "r²SCAN", "program": "our DFT code", "energy_above_hull_meV_per_atom": 19, "magnetic_order": "none"}, "notes_on_the_results": {"notes": ["Within 1.5 eV of the Fermi level the density of states, per eV and atom and averaged over about 0.1 eV, is highest (1.27) at +1.45 eV. Within 1.5 eV of the Fermi level it is lowest (0.28) at +0.50 eV."]}, "run_times": {"this_property": ["Our DFT code, r²SCAN single point with density of states (6 atoms, 484 k-points, 2,800-point k-mesh for the density of states): 95 s on 4 vCPUs (AMD EPYC)."]}}